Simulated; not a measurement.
{"formula": "NaCa2IO6", "space_group": "P2_1/c", "property": "shifts of the vibrations at Γ with pressure", "method": {"name": "harmonic modes at Γ, from force constants by perturbation theory in r²SCAN, in cells with 2% less and more volume, with the shape and atoms relaxed", "program": "The DFT code, with our own scripts for the modes and their slopes", "known_error": "In our tests on 14 insulators without moments, half of 62 measured slopes, all under 10 cm⁻¹ per GPa, were met within 0.4, and nine in ten within 1.1."}, "notes": ["A Grüneisen parameter is −d ln ν/d ln V, and a slope is that times the frequency over the bulk modulus, both at zero pressure and 0 K.", "In our tests, two codes' Grüneisen parameters differed by up to 0.15 for lines above 170 cm⁻¹, and mostly by up to 0.4 for those from 90 to 150, and none under 90 was compared. For a line near 90 cm⁻¹ that pressure softens fast, they were −5.9 and −4.4.", "Polar modes are taken at their transverse frequencies.", "The cell's angles change too, so the axes' changes needn't add up to the volume's.", "The values leave out spin–orbit coupling.", "The remaining notes are on the crystal's structure and ground state.", "The gap in r²SCAN is typically 20 to 30% too narrow, by our tests."], "values": {"highest_mode_slope_cm-1_per_GPa": 5.6, "highest_mode_gruneisen_parameter": 0.69, "least_gruneisen_parameter_of_modes_from_50_cm-1": 0.4, "modes": [{"frequency_cm-1": 89, "symmetry": "Au", "allowed_in": "infrared", "gruneisen_parameter": 0.9, "slope_cm-1_per_GPa": 0.9, "kinetic_energy_and_motion": "I 47%, O 31%, Ca 21%; shifts IO₆ groups"}, {"frequency_cm-1": 112, "symmetry": "Bu", "allowed_in": "infrared", "gruneisen_parameter": 1.5, "slope_cm-1_per_GPa": 2.0, "kinetic_energy_and_motion": "I 52%, O 33%; shifts IO₆ groups"}, {"frequency_cm-1": 116, "symmetry": "Ag", "allowed_in": "Raman", "gruneisen_parameter": 3.2, "slope_cm-1_per_GPa": 4.3, "kinetic_energy_and_motion": "O 59%, Ca 41%; turns IO₆ groups"}, {"frequency_cm-1": 116, "symmetry": "Bg", "allowed_in": "Raman", "gruneisen_parameter": 2.5, "slope_cm-1_per_GPa": 3.3, "kinetic_energy_and_motion": "O 72%, Ca 28%; turns IO₆ groups"}, {"frequency_cm-1": 143, "symmetry": "Ag", "allowed_in": "Raman", "gruneisen_parameter": 2.9, "slope_cm-1_per_GPa": 4.7, "kinetic_energy_and_motion": "O 69%, Ca 31%; turns IO₆ groups"}, {"frequency_cm-1": 148, "symmetry": "Au", "allowed_in": "infrared", "gruneisen_parameter": 1.8, "slope_cm-1_per_GPa": 3.1, "kinetic_energy_and_motion": "Ca 45%, I 34%, O 16%"}, {"frequency_cm-1": 153, "symmetry": "Au", "allowed_in": "infrared", "gruneisen_parameter": 1.1, "slope_cm-1_per_GPa": 2.0, "kinetic_energy_and_motion": "Ca 45%, I 23%, Na 20%"}, {"frequency_cm-1": 177, "symmetry": "Bu", "allowed_in": "infrared", "gruneisen_parameter": 2.09, "slope_cm-1_per_GPa": 4.2, "kinetic_energy_and_motion": "Ca 46%, Na 28%, I 16%"}, {"frequency_cm-1": 180, "symmetry": "Bu", "allowed_in": "infrared", "gruneisen_parameter": 2.29, "slope_cm-1_per_GPa": 4.7, "kinetic_energy_and_motion": "Ca 53%, Na 32%"}, {"frequency_cm-1": 183, "symmetry": "Ag", "allowed_in": "Raman", "gruneisen_parameter": 0.93, "slope_cm-1_per_GPa": 1.9, "kinetic_energy_and_motion": "Ca 85%"}, {"frequency_cm-1": 185, "symmetry": "Bg", "allowed_in": "Raman", "gruneisen_parameter": 1.16, "slope_cm-1_per_GPa": 2.5, "kinetic_energy_and_motion": "Ca 61%, O 39%"}, {"frequency_cm-1": 186, "symmetry": "Au", "allowed_in": "infrared", "gruneisen_parameter": 2.39, "slope_cm-1_per_GPa": 5.0, "kinetic_energy_and_motion": "Na 49%, I 19%, Ca 19%"}, {"frequency_cm-1": 196, "symmetry": "Bg", "allowed_in": "Raman", "gruneisen_parameter": 1.37, "slope_cm-1_per_GPa": 3.1, "kinetic_energy_and_motion": "O 85%, Ca 15%; turns IO₆ groups"}, {"frequency_cm-1": 207, "symmetry": "Au", "allowed_in": "infrared", "gruneisen_parameter": 2.96, "slope_cm-1_per_GPa": 7.0, "kinetic_energy_and_motion": "Na 70%, Ca 18%"}, {"frequency_cm-1": 211, "symmetry": "Bu", "allowed_in": "infrared", "gruneisen_parameter": 1.76, "slope_cm-1_per_GPa": 4.2, "kinetic_energy_and_motion": "Ca 46%, O 24%, Na 16%"}, {"frequency_cm-1": 217, "symmetry": "Bg", "allowed_in": "Raman", "gruneisen_parameter": 1.42, "slope_cm-1_per_GPa": 3.5, "kinetic_energy_and_motion": "Ca 71%, O 29%"}, {"frequency_cm-1": 220, "symmetry": "Bu", "allowed_in": "infrared", "gruneisen_parameter": 2.79, "slope_cm-1_per_GPa": 7.0, "kinetic_energy_and_motion": "Na 55%, Ca 30%"}, {"frequency_cm-1": 224, "symmetry": "Ag", "allowed_in": "Raman", "gruneisen_parameter": 1.32, "slope_cm-1_per_GPa": 3.4, "kinetic_energy_and_motion": "O 74%, Ca 26%; turns IO₆ groups"}, {"frequency_cm-1": 233, "symmetry": "Au", "allowed_in": "infrared", "gruneisen_parameter": 1.37, "slope_cm-1_per_GPa": 3.6, "kinetic_energy_and_motion": "Ca 61%, I 17%"}, {"frequency_cm-1": 245, "symmetry": "Bu", "allowed_in": "infrared", "gruneisen_parameter": 2.22, "slope_cm-1_per_GPa": 6.2, "kinetic_energy_and_motion": "Na 88%"}, {"frequency_cm-1": 249, "symmetry": "Ag", "allowed_in": "Raman", "gruneisen_parameter": 1.21, "slope_cm-1_per_GPa": 3.4, "kinetic_energy_and_motion": "Ca 74%, O 26%"}, {"frequency_cm-1": 260, "symmetry": "Au", "allowed_in": "infrared", "gruneisen_parameter": 1.72, "slope_cm-1_per_GPa": 5.1, "kinetic_energy_and_motion": "O 35%, Na 32%, Ca 31%"}, {"frequency_cm-1": 265, "symmetry": "Bg", "allowed_in": "Raman", "gruneisen_parameter": 0.97, "slope_cm-1_per_GPa": 2.9, "kinetic_energy_and_motion": "Ca 55%, O 45%"}, {"frequency_cm-1": 269, "symmetry": "Au", "allowed_in": "infrared", "gruneisen_parameter": 1.76, "slope_cm-1_per_GPa": 5.4, "kinetic_energy_and_motion": "Na 75%, O 17%"}, {"frequency_cm-1": 278, "symmetry": "Bg", "allowed_in": "Raman", "gruneisen_parameter": 1.62, "slope_cm-1_per_GPa": 5.2, "kinetic_energy_and_motion": "Ca 63%, O 37%"}, {"frequency_cm-1": 280, "symmetry": "Ag", "allowed_in": "Raman", "gruneisen_parameter": 1.48, "slope_cm-1_per_GPa": 4.7, "kinetic_energy_and_motion": "O 61%, Ca 39%; turns IO₆ groups"}, {"frequency_cm-1": 284, "symmetry": "Bu", "allowed_in": "infrared", "gruneisen_parameter": 1.43, "slope_cm-1_per_GPa": 4.6, "kinetic_energy_and_motion": "Na 50%, Ca 27%, O 19%"}, {"frequency_cm-1": 292, "symmetry": "Au", "allowed_in": "infrared", "gruneisen_parameter": 1.45, "slope_cm-1_per_GPa": 4.8, "kinetic_energy_and_motion": "O 65%, Na 17%; bends IO₆ groups"}, {"frequency_cm-1": 314, "symmetry": "Bu", "allowed_in": "infrared", "gruneisen_parameter": 0.83, "slope_cm-1_per_GPa": 3.0, "kinetic_energy_and_motion": "O 86%; bends IO₆ groups"}, {"frequency_cm-1": 334, "symmetry": "Au", "allowed_in": "infrared", "gruneisen_parameter": 0.83, "slope_cm-1_per_GPa": 3.2, "kinetic_energy_and_motion": "O 93%; bends IO₆ groups"}, {"frequency_cm-1": 349, "symmetry": "Au", "allowed_in": "infrared", "gruneisen_parameter": 0.91, "slope_cm-1_per_GPa": 3.6, "kinetic_energy_and_motion": "O 85%; bends IO₆ groups"}, {"frequency_cm-1": 355, "symmetry": "Bu", "allowed_in": "infrared", "gruneisen_parameter": 1.05, "slope_cm-1_per_GPa": 4.2, "kinetic_energy_and_motion": "O 89%; bends IO₆ groups"}, {"frequency_cm-1": 367, "symmetry": "Bu", "allowed_in": "infrared", "gruneisen_parameter": 0.66, "slope_cm-1_per_GPa": 2.7, "kinetic_energy_and_motion": "O 76%; bends IO₆ groups"}, {"frequency_cm-1": 426, "symmetry": "Bu", "allowed_in": "infrared", "gruneisen_parameter": 0.51, "slope_cm-1_per_GPa": 2.5, "kinetic_energy_and_motion": "O 69%, I 28%; bends IO₆ groups"}, {"frequency_cm-1": 433, "symmetry": "Ag", "allowed_in": "Raman", "gruneisen_parameter": 0.51, "slope_cm-1_per_GPa": 2.5, "kinetic_energy_and_motion": "O 99%; bends IO₆ groups"}, {"frequency_cm-1": 436, "symmetry": "Au", "allowed_in": "infrared", "gruneisen_parameter": 0.4, "slope_cm-1_per_GPa": 2.0, "kinetic_energy_and_motion": "O 69%, I 28%; bends IO₆ groups"}, {"frequency_cm-1": 443, "symmetry": "Bu", "allowed_in": "infrared", "gruneisen_parameter": 0.55, "slope_cm-1_per_GPa": 2.8, "kinetic_energy_and_motion": "O 68%, I 28%; bends IO₆ groups"}, {"frequency_cm-1": 445, "symmetry": "Bg", "allowed_in": "Raman", "gruneisen_parameter": 0.51, "slope_cm-1_per_GPa": 2.6, "kinetic_energy_and_motion": "O 97%; bends IO₆ groups"}, {"frequency_cm-1": 459, "symmetry": "Ag", "allowed_in": "Raman", "gruneisen_parameter": 0.58, "slope_cm-1_per_GPa": 3.1, "kinetic_energy_and_motion": "O 100%; bends IO₆ groups"}, {"frequency_cm-1": 474, "symmetry": "Au", "allowed_in": "infrared", "gruneisen_parameter": 0.46, "slope_cm-1_per_GPa": 2.5, "kinetic_energy_and_motion": "O 75%, I 20%; bends IO₆ groups"}, {"frequency_cm-1": 475, "symmetry": "Ag", "allowed_in": "Raman", "gruneisen_parameter": 0.63, "slope_cm-1_per_GPa": 3.4, "kinetic_energy_and_motion": "O 99%; bends IO₆ groups"}, {"frequency_cm-1": 476, "symmetry": "Bg", "allowed_in": "Raman", "gruneisen_parameter": 0.71, "slope_cm-1_per_GPa": 3.8, "kinetic_energy_and_motion": "O 98%; bends IO₆ groups"}, {"frequency_cm-1": 488, "symmetry": "Bu", "allowed_in": "infrared", "gruneisen_parameter": 0.44, "slope_cm-1_per_GPa": 2.5, "kinetic_energy_and_motion": "O 80%; bends IO₆ groups"}, {"frequency_cm-1": 489, "symmetry": "Au", "allowed_in": "infrared", "gruneisen_parameter": 0.7, "slope_cm-1_per_GPa": 3.9, "kinetic_energy_and_motion": "O 86%; bends IO₆ groups"}, {"frequency_cm-1": 492, "symmetry": "Bg", "allowed_in": "Raman", "gruneisen_parameter": 0.53, "slope_cm-1_per_GPa": 3.0, "kinetic_energy_and_motion": "O 99%; bends IO₆ groups"}, {"frequency_cm-1": 622, "symmetry": "Ag", "allowed_in": "Raman", "gruneisen_parameter": 0.91, "slope_cm-1_per_GPa": 6.4, "kinetic_energy_and_motion": "O 100%; stretches I–O antisymmetrically"}, {"frequency_cm-1": 638, "symmetry": "Ag", "allowed_in": "Raman", "gruneisen_parameter": 0.82, "slope_cm-1_per_GPa": 5.9, "kinetic_energy_and_motion": "O 100%; stretches I–O antisymmetrically"}, {"frequency_cm-1": 643, "symmetry": "Bg", "allowed_in": "Raman", "gruneisen_parameter": 0.82, "slope_cm-1_per_GPa": 6.0, "kinetic_energy_and_motion": "O 100%; stretches I–O antisymmetrically"}, {"frequency_cm-1": 656, "symmetry": "Bu", "allowed_in": "infrared", "gruneisen_parameter": 0.98, "slope_cm-1_per_GPa": 7.3, "kinetic_energy_and_motion": "O 88%; stretches I–O antisymmetrically"}, {"frequency_cm-1": 657, "symmetry": "Au", "allowed_in": "infrared", "gruneisen_parameter": 0.96, "slope_cm-1_per_GPa": 7.2, "kinetic_energy_and_motion": "O 88%; stretches I–O antisymmetrically"}, {"frequency_cm-1": 666, "symmetry": "Bu", "allowed_in": "infrared", "gruneisen_parameter": 0.98, "slope_cm-1_per_GPa": 7.5, "kinetic_energy_and_motion": "O 88%; stretches I–O antisymmetrically"}, {"frequency_cm-1": 680, "symmetry": "Bg", "allowed_in": "Raman", "gruneisen_parameter": 0.86, "slope_cm-1_per_GPa": 6.6, "kinetic_energy_and_motion": "O 99%; stretches I–O antisymmetrically"}, {"frequency_cm-1": 683, "symmetry": "Au", "allowed_in": "infrared", "gruneisen_parameter": 0.8, "slope_cm-1_per_GPa": 6.2, "kinetic_energy_and_motion": "O 86%; stretches I–O antisymmetrically"}, {"frequency_cm-1": 688, "symmetry": "Bu", "allowed_in": "infrared", "gruneisen_parameter": 0.7, "slope_cm-1_per_GPa": 5.5, "kinetic_energy_and_motion": "O 86%; stretches I–O antisymmetrically"}, {"frequency_cm-1": 705, "symmetry": "Au", "allowed_in": "infrared", "gruneisen_parameter": 0.73, "slope_cm-1_per_GPa": 5.9, "kinetic_energy_and_motion": "O 83%, I 17%; stretches I–O antisymmetrically"}, {"frequency_cm-1": 716, "symmetry": "Ag", "allowed_in": "Raman", "gruneisen_parameter": 0.7, "slope_cm-1_per_GPa": 5.7, "kinetic_energy_and_motion": "O 100%; stretches I–O symmetrically"}, {"frequency_cm-1": 717, "symmetry": "Bg", "allowed_in": "Raman", "gruneisen_parameter": 0.69, "slope_cm-1_per_GPa": 5.6, "kinetic_energy_and_motion": "O 99%; stretches I–O symmetrically"}], "bulk_modulus_GPa": 88, "percent_change_of_axes_for_1_percent_of_volume": {"a": 0.3, "b": 0.28, "c": 0.4}}, "structure": {"cell": {"a": 5.517, "b": 5.797, "c": 9.566, "beta": 124.07}, "sites": [["Na", "2a", 0, 0, 0], ["Ca", "4e", 0.2246, 0.0593, 0.7436], ["I", "2d", 0.5, 0, 0.5], ["O", "4e", 0.1769, 0.1749, 0.4543], ["O", "4e", 0.2636, 0.7333, 0.4276], ["O", "4e", 0.3933, 0.0565, 0.2789]], "relaxed_in": "r²SCAN", "starting_structure": "a calculated one from the Materials Project"}, "measured": ["The measured highest Raman-active phonon that isn't an LO mode is 721 cm⁻¹, by Raman spectroscopy, on a powder (Kubel et al., Zeitschrift für anorganische und allgemeine Chemie, 2013).", "A measured frequency includes anharmonicity, which a harmonic one leaves out, and a mode that the measurement doesn't see can lie higher."], "ground_state": {"method": "r²SCAN", "program": "dft", "energy_above_hull_meV_per_atom": 0, "magnetic_order": "none"}, "notes_on_the_results": {"notes": ["A separate calculation of its harmonic spectrum, by frozen waves, found no imaginary mode at its own wavevectors."]}, "run_times": {"this_property": ["r²SCAN relaxation in a fixed cell, 9 runs (20 atoms, 150 k-points): from 12 s (2 steps) to 27 s (4 steps) on 16 vCPUs (AMD EPYC), summing to 3.0 min.", "r²SCAN DFPT Γ-point phonons with their ground state, 3 runs (20 atoms, 36 k-points): 45 to 60 s each on 16 vCPUs (Intel Xeon), summing to 2.7 min.", "Together these used 91 vCPU-minutes."]}}